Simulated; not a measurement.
{"formula": "Ba2RhPt3Sn4", "space_group": "P-4m2", "property": "Bader charges", "method": {"name": "r²SCAN, with Bader's analysis of the density", "program": "our DFT code", "known_error": "In our tests on over 100 crystals, our DFT code's and VASP's mean charges of an element differed by 0.01 e in the median, and by about 0.3 e at most, in perchlorates, where our DFT code's match a calculation with all the electrons."}, "notes": ["Sites are numbered by element in the order of the structure's list, and are given only where an element's atoms differ by 0.05 e or more.", "A Bader charge is not an oxidation state: in a salt it's usually smaller, and in an alloy it also counts how the atoms share the space.", "Our own script averages the atoms' charges, and gives any maximum of the density on a bond between two like atoms of a non-metal or metalloid to those atoms.", "Electrons between the atoms, as in an electride, count as an atom's unless the density has a maximum there.", "The values leave out spin–orbit coupling."], "structure": {"cell": {"a": 4.731, "c": 10.731}, "sites": [["Ba", "2g", 0, 0.5, 0.2455], ["Rh", "1a", 0, 0, 0], ["Pt", "1b", 0.5, 0.5, 0], ["Pt", "2g", 0, 0.5, 0.6269], ["Sn", "1c", 0.5, 0.5, 0.5], ["Sn", "1d", 0, 0, 0.5], ["Sn", "2g", 0, 0.5, 0.8821]], "relaxed_in": "r²SCAN", "starting_structure": "a calculated one from the Alexandria database"}, "values": {"mean_charges_e": {"Ba": 1.31, "Rh": -0.71, "Pt": -1.26, "Sn": 0.47}, "charges_of_unlike_sites_e": {"Pt1": -1.08, "Pt2": -1.35}, "mean_basin_volumes_Å3": {"Ba": 25.3, "Rh": 22.7, "Pt": 27.1, "Sn": 21.4}}, "ground_state": {"method": "r²SCAN", "program": "our DFT code", "energy_above_hull_meV_per_atom": 11, "magnetic_order": "none"}, "run_times": {"this_property": ["Our DFT code, r²SCAN single point with Bader charges (10 atoms, 384 k-points): 28 s on 4 vCPUs (AMD EPYC)."]}}